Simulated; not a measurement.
{"formula": "CdSnAs2", "space_group": "I-42d", "property": "the elastic constants, and the bulk, shear and Young's moduli", "method": {"name": "small strains, starting from the crystal as relaxed in LAK", "program": "VASP 6.6.1", "run_in": "LAK", "as_run": ["VASP strained the relaxed crystal, in LAK."], "in_general": "The cell is strained slightly along each independent direction, its atoms are relaxed, and the elastic constants are read from the stresses, in the ground state's own method and magnetic order. The moduli are Hill's means for a dense polycrystal at 0 K. They say how a perfect crystal gives at first, and nothing of when it yields or breaks. Our DFT code, VASP or ABINIT gives the forces and stresses, and our own scripts fit the constants to them. Outside our DFT code they also relax the atoms, and they correct VASP's stress for its cutoff."}, "notes": ["VASP strained the relaxed crystal, in LAK."], "values": {"bulk_modulus_in_GPa": 49, "shear_modulus_in_GPa": 26, "Young's_modulus_in_GPa": 67}, "structure": {"cell": {"a": 6.271, "c": 12.268}, "sites": [["Cd", "4a", 0, 0, 0], ["Sn", "4b", 0, 0, 0.5], ["As", "8d", 0.2566, 0.25, 0.125]], "relaxed_in": "LAK", "starting_structure": "a calculated one from the Materials Project"}, "notes_on_the_results": {"notes": ["Elastic constants in GPa (atoms relaxed under strains of about 2%, x along a and y in the plane of a and b): C₁₁ = 73.7, C₁₂ = 37.0, C₁₃ = 37.8, C₃₃ = 69.6, C₄₄ = 34.8, C₆₆ = 34.0.", "A polycrystal, by Hill's mean: bulk modulus 49.1 GPa, shear modulus 26.2 GPa, Young's modulus 66.7 GPa, Poisson's ratio 0.27."]}, "run_times": {"this_calculation": ["The learned potential PET-OMat, finite-difference Hessian to precondition DFT's relaxation, 4 runs (8 atoms): 7 to 8 s each on 4 vCPUs (AMD EPYC), summing to 30 s.", "VASP, LAK relaxation in a fixed cell for the elastic constants, 4 runs (8 atoms, 11×11×11 k-mesh): from 19 min (4 steps) to 60 min (5 steps) on 32 vCPUs (AMD EPYC), summing to 2.5 h.", "Together these used 80 vCPU-hours."]}}